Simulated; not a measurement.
{"formula": "Pb2MgSnCl8", "space_group": "P2/m", "property": "orbital make-up of the electronic states", "method": {"name": "r²SCAN+rVV10, with Löwdin's projections of the states", "program": "our DFT code", "known_error": "In our tests on 61 crystals, our DFT code and VASP agreed within 0.05 eV on a centre and 1 point on a share nine times in ten, but another choice of orbitals often changes a share by 10 to 60% of itself, and typically moves a centre by 0.1 eV, or by 0.3 for an early metal's d and 0.7 for a metal's p."}, "notes": ["Our DFT code projects the states on free atoms' orbitals, made orthogonal by Löwdin's method, and our own script averages over energy, so counts and shares are approximate.", "A shell's centre is the mean energy of the middle 80% of its filled states, over all its element's atoms, and its marks are the means around their 10% and 90% points. Its count includes its share of the bonds, so a formally empty shell has one too.", "Energies are from the valence-band top, and states are counted down to −17 eV. A shell may have gaps between its marks, so its centre is a mean and needn't be a level. Weight in a distant band can pull a mark far out, and the centre too.", "The shares of the highest filled and the lowest empty state are means over any states that are degenerate with them. Those within 0.3 eV can differ, since a flatter band nearby can outweigh that state.", "The rest of the states lies in shells that aren't named, such as most elements' outer s, or in no orbital, as between the atoms. Most metals' empty p shells aren't projected on, so their neighbours' counts and shares take in part of that weight.", "These states are calculated without spin–orbit coupling, which would split Pb 6p and Sn 5p.", "The remaining notes are on the crystal's structure and ground state.", "Without spin–orbit coupling, the gap in r²SCAN+rVV10 of a halide of Tl or Pb is typically about 10% too narrow.", "With spin–orbit coupling a gap in r²SCAN+rVV10 is usually too narrow, so it needn't be nearer the real one than the gap without."], "structure": {"cell": {"a": 6.275, "b": 8.316, "c": 6.533, "beta": 90.15}, "sites": [["Pb", "2i", 0, 0.2371, 0], ["Mg", "1g", 0.5, 0, 0.5], ["Sn", "1h", 0.5, 0.5, 0.5], ["Cl", "2m", 0.2792, 0, 0.8213], ["Cl", "2n", 0.2512, 0.5, 0.8546], ["Cl", "4o", 0.2686, 0.2242, 0.3606]], "relaxed_in": "r²SCAN+rVV10", "starting_structure": "a calculated one from the Alexandria database"}, "values": {"filled_shells": {"Pb 6s": {"electrons_per_atom": 2.0, "centre_eV": -6.55, "lower_mark_eV": -8.3, "upper_mark_eV": -1.1}, "Pb 6p": {"electrons_per_atom": 1.2, "centre_eV": null, "lower_mark_eV": null, "upper_mark_eV": -2.5}, "Sn 5s": {"electrons_per_atom": 2.0, "centre_eV": -4.53, "lower_mark_eV": -7.4, "upper_mark_eV": -0.3}, "Sn 5p": {"electrons_per_atom": 1.3, "centre_eV": null, "lower_mark_eV": null, "upper_mark_eV": -2.6}, "Cl 3p": {"electrons_per_atom": 5.5, "centre_eV": -2.58, "lower_mark_eV": -4.2, "upper_mark_eV": -1.3}}, "shares_within_0.3_eV_of_the_valence_band_top_percent": {"Cl 3p": 64, "Sn 5s": 29, "Pb 6s": 3, "Pb 6p": 1, "the rest": 2}, "shares_within_0.3_eV_of_the_conduction_band_bottom_percent": {"Pb 6p": 38, "Sn 5p": 38, "Cl 3p": 10, "the rest": 14}, "shares_of_the_highest_filled_state_percent": {"Cl 3p": 65, "Sn 5s": 27, "Pb 6s": 6, "Pb 6p": 1, "the rest": 1}, "shares_of_the_lowest_empty_state_percent": {"Pb 6p": 45, "Sn 5p": 30, "Cl 3p": 9, "the rest": 16}}, "ground_state": {"method": "r²SCAN+rVV10", "program": "our DFT code", "energy_above_hull_meV_per_atom": 76, "magnetic_order": "none"}, "notes_on_the_results": {"notes": ["Part of Pb 6p lies far down, among the s bands, which pull its lower mark down to −14.9 eV, and can pull its centre too, which comes out at −5.26 eV, so neither is given as a value.", "Part of Sn 5p lies far down, among the s bands, which pull its lower mark down to −14.9 eV, and can pull its centre too, which comes out at −5.13 eV, so neither is given as a value."]}, "run_times": {"this_property": ["Our DFT code, r²SCAN+rVV10 single point with density of states (12 atoms, 48 k-points, 567-point k-mesh for the density of states): 39 s on 16 vCPUs (Intel Xeon)."]}}